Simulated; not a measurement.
{"formula": "Li8Sm7Ge10", "space_group": "Cmmm", "property": "Bader charges", "method": {"name": "r²SCAN, with Bader's analysis of the density", "program": "our DFT code", "known_error": "In our tests on ten compounds of lanthanides with 4f in the core, our DFT code's charge on the lanthanide was 0.03 to 0.08 e higher than VASP's, and no other element's differed by more."}, "notes": ["Sites are numbered by element in the order of the structure's list, and are given only where an element's atoms differ by 0.05 e or more.", "A Bader charge is not an oxidation state: in a salt it's usually smaller, and in an alloy it also counts how the atoms share the space.", "Our own script averages the atoms' charges, and gives any maximum of the density on a bond between two like atoms of a non-metal or metalloid to those atoms.", "Electrons between the atoms, as in an electride, count as an atom's unless the density has a maximum there.", "The remaining notes are on the crystal's structure and ground state.", "Sm is calculated as trivalent, with its 4f electrons held in the core, so their moment and levels are left out. Its PAW file is pslibrary's, regenerated with an added f projector that was set by agreement with VASP."], "structure": {"cell": {"a": 6.828, "b": 33.09, "c": 4.373}, "sites": [["Li", "8p", 0.1884, 0.3572, 0], ["Li", "8q", 0.1908, 0.0754, 0.5], ["Sm", "2a", 0, 0, 0], ["Sm", "4i", 0, 0.4428, 0], ["Sm", "4j", 0, 0.161, 0.5], ["Sm", "4j", 0, 0.2796, 0.5], ["Ge", "4h", 0.3146, 0, 0.5], ["Ge", "4i", 0, 0.0938, 0], ["Ge", "4j", 0, 0.3735, 0.5], ["Ge", "8p", 0.1832, 0.2152, 0]], "relaxed_in": "r²SCAN", "starting_structure": "a measured one from the Crystallography Open Database"}, "values": {"mean_charges_e": {"Li": 0.83, "Sm": 1.44, "Ge": -1.67}, "charges_of_unlike_sites_e": {"Sm1": 1.5, "Sm2": 1.42, "Sm3": 1.4, "Sm4": 1.48, "Ge1": -1.64, "Ge2": -2.23, "Ge3": -2.23, "Ge4": -1.14}, "mean_basin_volumes_Å3": {"Li": 3.4, "Sm": 20.7, "Ge": 32.2}}, "ground_state": {"method": "r²SCAN", "program": "our DFT code", "energy_above_hull_meV_per_atom": 0, "magnetic_order_without_4f_moments": "none"}, "run_times": {"this_property": ["Our DFT code, r²SCAN single point with Bader charges (25 atoms, 192 k-points): 30 s on 16 vCPUs (AMD EPYC)."]}}